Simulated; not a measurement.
{"step": "Cu(CF3C(O)CC(CF3)O)(cod)* → Cu(cod)* + CF3C(O)CC(CF3)O*", "abbreviations": {"cod": "1,5-cyclooctadiene, C8H12"}, "face": "η₂-CuAl(001)", "about": "Part of a network of reactions for the thermal atomic layer deposition of CuAl on itself. The slab was cut from the crystal at rev-vdW-DF2's lattice (a = 12.064, b = 4.085, c = 6.914 Å), and is 11.3 Å thick, with its lowest 70% of atoms held and Al and Cu outermost. That cell is monoclinic, with β = 124.9°. In rev-vdW-DF2 it had the lowest surface energy of 43 endings of 6 low-index faces that aren't polar, each in its smallest cell, at chemical potentials midway between those of the film's equilibria with its two neighbouring solids. In rev-vdW-DF2's tests of this slab with Cl, CO and an adatom, a finer k-mesh than the energies' moved an energy of adsorption by up to 0.02 eV (1.6%), a wider cell (where the site was the same) by 0.01 eV (1.1%), and more held layers by 0.05 eV (3.6%), where the percentages are of those energies' mean size. The film is taken to be this form of the crystal, though it may grow in another, or be amorphous.", "method": "Plane-wave PAW DFT in our DFT code. rev-vdW-DF2 made the structures and vibrations, from starts that learned potentials proposed, and r²SCAN+rVV10, optB88-vdW and RPBE are single points on those structures. optB88-vdW is close kin to rev-vdW-DF2, so their agreement shows little, and RPBE has no dispersion, so it binds large fragments too weakly. A star marks what is adsorbed. Each fragment is alone in its cell on a clean face, where a film that grows is crowded and rough. Energies are electronic, with no zero-point energy unless they say so. The slab is Al72Cu66, with its lowest 96 atoms held, in a cell of 1.48 nm² by 30 Å, with a dipole correction. Its k-mesh is 2×2 shifted for structures and 3×3 shifted for energies, which are extrapolated from a Gaussian smearing of 0.2 eV. Each energy had a search for lower electronic states. rev-vdW-DF2's also tested for a magnet, and the other methods have spin only where it found one. Wavenumbers are with the slab held still, so by the reduced mass the stretch of a bond to one of its atoms is too low, by up to about half where that atom is much the lighter. Reactants and products are each at their lowest found, and apart, from runs that aren't among those timed here. Atoms count as bonded within 1.22 times the sum of their covalent radii plus 0.1 Å, and hollows of different stacking aren't told apart.", "search": "The learned potential PET-MAD began 32 scans, and refined the lowest, which it also tried at 24 other places. Another learned potential climbed from 32 copies of the lowest tops. DFT tried 2 of the lowest paths, and a lower one may exist. Moves between sites and conformers are taken to be faster than the step. One calculator jumped between all these structures, which is the likely cause of any warning on its trajectory's energy.", "known_errors": ["Against 15 barriers of small molecules on Ru, Rh, Ir and NiAl, derived from measurements (three are those of functionals that match molecular beams, one of them RPBE), the mean absolute error was 0.41 eV (46% of the mean size) in rev-vdW-DF2, 0.50 (55%) in r²SCAN+rVV10, 0.35 (39%) in optB88-vdW and 0.16 (18%) in RPBE. On average rev-vdW-DF2 put the 7 from the gas 0.56 eV (77%) too low, the 5 splittings on the surface 0.29 eV (31%) too low and the 3 recombinations 0.28 eV (22%) too high. In rev-vdW-DF2, 29 differences between them of over 0.2 eV (0.87 on average) were 58% off, and 86% had the right sign. So rev-vdW-DF2 missed our pass mark (0.2 eV and 25%, with differences under 50% off and 85% right in sign). RPBE met it. Trends between faces are barely tested. No measured case had a halogen, a precursor or a large ligand, or was on Mo or a silicide.", "In all 26 whole reactions that were checked against tabulated enthalpies (of metal halides, carbonyls and RuO₄), all four methods put the way from the gaseous precursor to the film too far uphill, by a mean 1.6 to 1.9 eV a molecule (47% to 57% of the mean size). Their spread doesn't show this error, and how it's shared among the steps is unknown.", "A random 162 steps were searched again on PET-MAD alone, about three times as hard and from another seed. In rev-vdW-DF2 its top was over 0.1 eV lower (about 14% of a typical barrier) in 24, and that much higher in 11. Only 10 of the lower ones were converged saddles that lead to the products, and those were at most 0.5 eV lower.", "As a test of the program alone, VASP made r²SCAN+rVV10 single points on the same structures for 1099 steps of smaller fragments without spin. Its barriers differed from our DFT code's by a mean 0.004 eV (0.6% of their mean size), and by at most 0.03."], "outcome": "The top is a saddle that was converged on DFT's forces, with a negative curvature along its mode. DFT relaxations from its two sides gave the structures before and after it. Those could stop at 0.05 eV/Å, so either may be a shelf and no true minimum.", "top_above_the_reactants_eV": {"rev-vdW-DF2": 0.23, "r²SCAN+rVV10": 0.19, "optB88-vdW": 0.24, "RPBE": 0.16, "range": "0.08 eV, 39% of their mean size (0.05 eV without RPBE)"}, "reaction_energy_eV": {"rev-vdW-DF2": -0.89, "r²SCAN+rVV10": -0.93, "optB88-vdW": -0.76, "RPBE": -0.6, "range": "0.33 eV, 42% of their mean size (0.17 eV without RPBE)", "signs": "agree"}, "rates": {"about": "By transition-state theory, at kT/h over the highest in free energy of the top and the two sides, with no tunnelling, diffusion or count of equivalent paths. Where two fragments meet, a constant is per site, and is to be multiplied by both coverages. The adsorbate's atoms vibrate harmonically on a rigid slab, with imaginary modes and those under 50 cm⁻¹ raised to that, which understates the entropy of what is loosely bound.", "°C": [200, 300, 400], "forward": {"rev-vdW-DF2_zero_point_change_to_the_top_eV": -0.01, "rev-vdW-DF2_prefactor_over_the_top_at_300_°C_per_s": "4.6e+12", "log10_rate_constant_per_s": {"rev-vdW-DF2": [10.3, 10.7, 11.0], "r²SCAN+rVV10": [10.7, 11.1, 11.3], "optB88-vdW": [10.2, 10.6, 11.0], "RPBE": [11.0, 11.3, 11.6], "range": [0.8, 0.7, 0.6], "range_without_RPBE": [0.5, 0.5, 0.3]}}, "backward": {"rev-vdW-DF2_zero_point_change_to_the_top_eV": 0.03, "rev-vdW-DF2_prefactor_over_the_top_at_300_°C_per_s": "3.9e+13", "log10_rate_constant_per_s": {"rev-vdW-DF2": [1.2, 3.4, 5.0], "r²SCAN+rVV10": [1.3, 3.5, 5.0], "optB88-vdW": [2.6, 4.5, 5.9], "RPBE": [5.1, 6.6, 7.7], "range": [3.9, 3.2, 2.7], "range_without_RPBE": [1.4, 1.1, 0.9]}}}, "in_rev-vdW-DF2": {"apart": {"Cu(CF3C(O)CC(CF3)O)(cod)*": "Cu to 1 Al and 1 Cu; C to 1 Al; O to 1 Al", "Cu(cod)*": "Cu to 3 Al and 2 Cu; C to 1 Al (×2)", "CF3C(O)CC(CF3)O*": "O to 1 Al (×2); C to 1 Al"}, "along_the_path": {"before": {"eV_against_the_top_on_the_structures_mesh": -0.17, "parting_Cu1–O22_Å": 1.99, "bonded": "Cu to 1 Al and 1 Cu; C to 1 Al; O to 1 Al"}, "top": {"eV_against_the_top_on_the_structures_mesh": 0.0, "parting_Cu1–O22_Å": 2.3, "bonded": "Cu to 2 Al and 1 Cu; C to 1 Al; O to 1 Al"}, "after": {"eV_against_the_top_on_the_structures_mesh": -0.23, "parting_Cu1–O22_Å": 3.77, "bonded": "Cu to 2 Al and 2 Cu; C to 1 Al; O to 1 Al"}}, "at_the_top": {"bonds_to_the_slab_Å": {"Cu1–Al(s)": [2.5, 2.75], "Cu1–Cu(s)": [2.55], "C24–Al(s)": [2.03], "O26–Al(s)": [1.8]}, "own_bonds_Å": {"Cu1–C2": 2.32, "Cu1–C4": 2.37, "C2–C4": 1.36, "C4–C6": 1.51, "C6–C9": 1.55, "Cu1–C12": 2.29, "C9–C12": 1.5, "Cu1–C14": 2.34, "C12–C14": 1.36, "C14–C16": 1.51, "C2–C19": 1.5, "C16–C19": 1.55, "O22–C23": 1.25, "C23–C24": 1.42, "C24–C25": 1.37, "C25–O26": 1.31, "C25–C27": 1.53, "C27–F28": 1.36, "C27–F29": 1.36, "C27–F30": 1.35, "C23–C31": 1.56, "C31–F32": 1.35, "C31–F33": 1.36, "C31–F34": 1.36}, "bader_charge_e": -1.57, "bader_charges_e": {"Cu1": 0.11, "C2": -0.1, "C4": -0.06, "C6": 0.05, "C9": 0.05, "C12": -0.08, "C14": -0.08, "C16": 0.05, "C19": 0.04, "O22": -1.13, "C23": 0.88, "C24": -0.58, "C25": 0.72, "O26": -1.34, "C27": 1.72, "F28": -0.62, "F29": -0.64, "F30": -0.62, "C31": 1.72, "F32": -0.64, "F33": -0.63, "F34": -0.64}, "work_function_eV": {"clean": 4.1, "with_it": 3.9}, "d_band_centre_of_the_bonded_atoms_when_clean_eV": -3.42, "largest_move_of_a_slab_atom_Å": 0.42, "wavenumbers_cm-1": "17i 18 32 37 48 52 57 63 71 75 86 92 95 105 117 133 139 152 159 188 194 221 247 258 263 280 288 310 341 378 383 404 456 480 490 495 500 502 567 577 635 646 665 682 694 719 720 752 763 807 817 830 842 849 889 948 960 975 983 1006 1045 1055 1065 1074 1077 1102 1120 1150 1152 1167 1176 1214 1227 1229 1239 1285 1291 1297 1323 1333 1368 1377 1404 1423 1437 1463 1504 1529 1569 1581 2890 2912 2922 2950 2963 2978 2987 2998 3020 3035 3040 3064", "structure_Å": "Cu1 0.00 0.00 2.03; C2 1.26 1.61 3.13; H3 2.04 1.80 2.38; C4 1.39 0.49 3.89; H5 2.19 -0.21 3.63; C6 0.62 0.20 5.15; H7 0.46 1.15 5.69; H8 1.24 -0.42 5.80; C9 -0.74 -0.53 4.97; H10 -0.56 -1.61 4.96; H11 -1.37 -0.33 5.85; C12 -1.52 -0.16 3.73; H13 -2.12 -0.97 3.30; C14 -1.69 1.09 3.23; H15 -2.42 1.23 2.43; C16 -1.12 2.35 3.84; H17 -1.12 2.25 4.94; H18 -1.80 3.19 3.61; C19 0.29 2.74 3.34; H20 0.19 3.27 2.38; H21 0.73 3.47 4.05; O22 0.65 -2.07 2.78; C23 0.40 -3.29 2.92; C24 -0.49 -4.10 2.15; C25 -1.28 -5.13 2.60; O26 -1.82 -6.09 1.89; C27 -1.80 -5.20 4.04; F28 -3.15 -5.05 4.04; F29 -1.29 -4.23 4.84; F30 -1.53 -6.39 4.62; C31 1.44 -3.99 3.86; F32 1.20 -5.29 4.10; F33 1.52 -3.36 5.05; F34 2.67 -3.91 3.28; Al(s) 1.32 1.07 -0.12; Cu(s) 0.64 -1.31 -0.06; Al(s) -1.39 0.15 -0.03; Al(s) -0.16 -3.74 0.18; Al(s) -2.24 -6.53 0.19"}}, "notes": ["Whatever has over nine atoms other than H is in a wider cell than the rest. Each energy is taken against its own cell's clean slab."], "run_times": ["a search for a fragment's poses with the learned potential PET-MAD (172 atoms): 2,469 s on 16 vCPUs (AMD EPYC).", "a search for a step's saddles with the learned potential PET-MAD (172 atoms): 5,160 s on 16 vCPUs (AMD EPYC).", "rev-vdW-DF2 search for a saddle and its ends in our DFT code, with the learned potential PET-MAD choosing the steps, 2 runs (172 atoms): 1,275 to 5,058 s each on 16 vCPUs (AMD EPYC, Intel Xeon).", "rev-vdW-DF2 relaxation of a slab in our DFT code (138 atoms): 83 s on 16 vCPUs (AMD EPYC).", "rev-vdW-DF2 single point on a slab in our DFT code, with a search for lower electronic states, 2 runs (138 atoms): 58 to 892 s each on 16 vCPUs (AMD EPYC, Intel Xeon).", "r²SCAN+rVV10 single point on a slab in our DFT code, with a search for lower electronic states, 2 runs (138 to 172 atoms): 311 to 621 s each on 16 vCPUs (AMD EPYC, Intel Xeon).", "optB88-vdW single point on a slab in our DFT code, with a search for lower electronic states, 2 runs (138 to 172 atoms): 136 to 238 s each on 16 vCPUs (AMD EPYC, Intel Xeon).", "RPBE single point on a slab in our DFT code, with a search for lower electronic states, 2 runs (138 to 172 atoms): 90 to 166 s each on 16 vCPUs (AMD EPYC, Intel Xeon).", "searches for saddles and their ends with a learned potential, and not DFT (172 atoms): 19 s on one shared H100.", "a run of our DFT code that needed more memory (172 atoms): 633 s on 16 vCPUs (AMD EPYC).", "rev-vdW-DF2 single point on a slab in our DFT code, with a search for lower electronic states (172 atoms): 1,173 s on 32 vCPUs (Intel Xeon).", "rev-vdW-DF2 force constants of an adsorbate by finite differences in our DFT code, 6 runs (172 atoms): 1,342 to 1,930 s each on 16 vCPUs (AMD EPYC, Intel Xeon)."]}